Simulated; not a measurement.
{"formula": "BaCePt2As2", "space_group": "P-3m1", "property": "magnetic ground state among collinear orders", "method": {"name": "r²SCAN", "program": "dft", "known_error": "On compounds of Ce, Yb and the actinides in our tests, it told rightly whether a magnet has a net moment or is an antiferromagnet in 29 of 41, and gave moments to 30 of 43 that have no magnetic order. Its competing phases and elements may have used any of our builds. Put on one zero, their energies agreed within 0.13 meV per atom in nine of ten, but about one magnetic run in fifty ended in another state."}, "notes": ["The moments are spins alone, and a site's is that within a sphere whose radius is about 0.4 of its atom's shortest bond.", "The values with spin–orbit coupling rest on a further run, with no atom moved and the spins started along c. All the others leave it out. A small change in Ce's spin doesn't show that the coupling matters little.", "The polarisation is averaged over about 0.1 eV.", "r²SCAN leaves the 4f electron of trivalent Ce at the Fermi level, which can make an insulator a metal. A partly filled 4f shell has several states in r²SCAN, and a calculation can end in one that is up to 0.1 eV per atom above the lowest.", "r²SCAN can give a metal moments that are too large, or that the real one lacks, and can choose the wrong order.", "The moment on Ce is the spin alone, without the orbital moment, which opposes the spin and is usually larger."], "caution": "Some of these results are doubtful; see the notes after them.", "structure": {"cell": {"a": 4.344, "c": 8.759}, "sites": [["Ba", "1a", 0, 0, 0], ["Ce", "1b", 0, 0, 0.5], ["Pt", "2d", "1/3", "2/3", 0.2829], ["As", "2d", "1/3", "2/3", 0.7341]], "relaxed_in": "r²SCAN", "starting_structure": "a calculated one from the Alexandria database"}, "values": {"magnetic_order": "ferromagnetic", "kind_of_order_is_decided_in_this_method": false, "net_moment_μB_per_formula_unit": 0.79, "magnetisation_T": 0.064, "site_moments_μB": {"Ce": 0.85}, "spin_polarisation_at_fermi_level_percent": 74, "with_spin_orbit": {"sizes_of_spin_moments_μB": {"Ce": 0.81}, "net_spin_moment_μB_per_formula_unit": 0.76}, "without_it_on_the_same_k_points": {"sizes_of_spin_moments_μB": {"Ce": 0.79}, "net_spin_moment_μB_per_formula_unit": 0.68}, "list_of_orders": [{"order": "parallel spins", "energy_meV_per_magnetic_atom": 0}, {"order": "spins opposed in none of the Ce–Ce pairs at 4.35 Å and all at 8.72 Å", "energy_meV_per_magnetic_atom": 0.5}, {"order": "spins opposed in 2/3 of the Ce–Ce pairs at 4.35 Å and all at 8.72 Å", "energy_meV_per_magnetic_atom": 3.2}, {"order": "spins opposed in 2/3 of the Ce–Ce pairs at 4.35 Å and none at 8.72 Å", "energy_meV_per_magnetic_atom": 3.3}]}, "ground_state": {"method": "r²SCAN", "program": "dft", "energy_above_hull_meV_per_atom": 0}, "notes_on_the_results": {"notes": ["By their coarse meshes of k-points, the list's energies can be several meV off.", "The magnetic order is undecided, since the lowest states are too close to rank with confidence. One of them has opposed spins and no net moment, and the values are for another.", "This is the lowest state found from five collinear starts. The list's distances and energies, per Ce, are from rougher runs with fewer k-points, on the structure relaxed from parallel spins. With the two compared states relaxed and with the full k-points, the best other state lies 0.7 meV per Ce higher. The list leaves out the state without moments, which lies at +130."]}}